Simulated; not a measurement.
{"material": "amorphous SiO₂/largely crystalline HfO₂ with an oxide layer of 75% Na and 25% Sn", "family": "dipole layers between amorphous silica and largely crystalline hafnia", "design": {"dopant": "Sn", "codopant": "Na", "share": 75}, "added_cations_1e14_per_cm2": {"Na": 5.44, "Sn": 1.81}, "method": "Learned potentials made this structure. NEP89 quenched the two films, and PET-MAD relaxed them, and then, with every mass set to 25 u, melted the middle of the stack at 5000 K, held it at 3200 K for 4.5 ps, cooled it to 1400 K in 9 ps and then to 100 K, and relaxed it. r²SCAN at 500 eV (PAW, Γ point, dipole correction) then relaxed it for up to 12 steps, towards 0.12 eV/Å. Atoms tagged 0 stayed where the potentials put them, and those tagged 2 moved as one body. The undoped stacks' and crystalline oxides' values were calculated beforehand in the DFT code, with the same PAW files. A threshold shift is the vacuum step of a blank, which is the same stack with a layer of HfO₂, less this stack's.", "check_against_measurements": "This method missed its check: for six elements, differences between mean shifts were 0.32 V off, where 0.25 was allowed and predicting no change gives 0.44. That supports a large change's direction, and not its size. The other quantities are unchecked. No measured shift was compared for Na. No measured shift was compared for Sn.", "limits": "There is no silicon channel, gate metal or fixed charge, and the layer was put at the interface by hand. The potentials have no explicit long-range electrostatics. PET-MAD's energies favour large dipoles more than r²SCAN's do, so it probably exaggerates differences between layers. The slab's free faces can set its gap. The melt's height is fixed by an assumed volume for each oxide, which the added thickness mostly repeats.", "note": "This is one small glass. Its step scatters from glass to glass by 0.6 to 1.2 V, depending on the layer, so only the mean of many is a prediction. A state's shares are as the DFT code divides it among the atoms, and another division would give other shares.", "zero_of_the_shifts": "The blank only adds HfO₂ to HfO₂, which should shift nothing, yet its vacuum step lies 0.26 ± 0.05 V from that of the stack with no layer, for an unknown cause. So the zero of these shifts is unsure by about that much, and those from the blank were mostly more negative than the measured ones.", "threshold_shift_of_all_cells_V": {"mean": -1.238, "standard_error": 0.077, "cells": 121, "mean_from_the_stack_with_no_layer": -0.966}, "r2SCAN": {"vacuum_step_hafnia_less_silica_eV": -1.472, "slab_gap_eV": 2.901, "highest_filled_state_shares": {"O": 0.93, "Si": 0.05, "Hf": 0.0, "Na": 0.02, "Sn": 0.0}, "lowest_empty_state_shares": {"O": 0.58, "Si": 0.06, "Hf": 0.02, "Na": 0.09, "Sn": 0.25}, "threshold_shift_V": -0.386, "largest_force_left_eV_per_angstrom": 0.071, "dopants": {"Na": {"effective_coordination_number": 3.83, "oxygen_bond_angstrom": 2.401, "share_of_its_oxygens_on_Si": 0.58, "share_of_its_oxygens_on_Hf": 0.53}, "Sn": {"effective_coordination_number": 4.02, "oxygen_bond_angstrom": 1.958, "share_of_its_oxygens_on_Si": 0.5, "share_of_its_oxygens_on_Hf": 0.38}}, "Si_O_Si_bridges": 43, "oxygens_on_one_Si": 10, "O_O_bonds": 0}, "structure_from_the_learned_potentials": {"cell_angstrom": [10.5, 10.5, 29.0], "elements": "O O Si O Si O O O O O Si Si O O O O O O O Si O O Si O O O O O Si O O O O Si O Si O Si O O Si O O O Si O O O Si O Si Si Si Si Si O O O O O O O O O Si Si Si Si O Si O Si Hf O O O Hf Hf O O O O O O Hf Hf O O O O O O O O O O O O O O O Hf Hf O O Hf Hf O O Hf Hf O O O Hf O O Hf Hf Hf O Hf O O O O O Hf O O Hf Hf O Hf O O O O Hf Hf O O Hf Hf O Na Na O Sn O O O O Na Sn Na O Na Na", "tags": "000100110111100000111011001101010000010101100100101111111100111110000000112212212121222121111221222222112111122221221122112121122211211112121112111111111111111", "positions_angstrom": [[3.497, 2.172, 6.537], [4.709, 10.22, 8.864], [0.591, 2.062, 8.899], [7.249, 2.416, 9.67], [2.102, 1.363, 6.547], [1.678, 7.81, 5.439], [0.657, 2.09, 10.486], [1.566, 5.001, 14.366], [9.574, 1.588, 8.555], [8.692, 0.385, 10.699], [7.014, 3.98, 9.962], [8.967, 5.405, 11.613], [5.998, 4.406, 11.146], [1.025, 2.388, 5.882], [9.637, 4.157, 6.63], [4.038, 8.484, 6.091], [7.383, 0.137, 8.506], [5.687, 0.768, 6.697], [5.064, 6.946, 11.032], [5.964, 5.867, 11.896], [9.881, 6.386, 10.696], [10.448, 8.305, 9.172], [4.499, 1.036, 9.852], [8.514, 4.305, 10.523], [1.365, 6.654, 7.82], [8.922, 6.267, 8.251], [8.13, 8.26, 10.165], [2.387, 7.717, 10.075], [2.509, 8.99, 6.197], [9.692, 8.985, 12.217], [2.26, 10.498, 5.672], [3.134, 1.568, 10.54], [4.19, 7.248, 8.468], [8.236, 1.189, 9.374], [9.948, 6.637, 5.904], [6.011, 10.142, 7.838], [7.526, 5.428, 6.21], [3.767, 6.693, 9.947], [5.747, 3.474, 6.612], [7.123, 9.575, 12.278], [4.978, 2.168, 7.152], [7.612, 6.155, 12.136], [10.09, 0.274, 14.739], [4.911, 2.234, 8.795], [9.001, 5.64, 6.759], [6.99, 0.878, 15.834], [5.216, 6.1, 6.572], [1.629, 1.094, 8.096], [0.804, 4.025, 13.39], [0.963, 3.523, 8.259], [5.94, 0.138, 12.586], [9.256, 7.29, 9.492], [5.682, 0.824, 14.876], [1.895, 1.903, 11.528], [8.418, 9.409, 11.322], [3.313, 5.222, 10.114], [1.617, 8.393, 14.159], [10.019, 4.844, 12.697], [6.573, 4.87, 8.665], [2.074, 9.091, 7.75], [6.174, 1.522, 13.442], [5.36, 0.596, 11.157], [1.384, 1.71, 16.152], [5.197, 9.965, 13.944], [10.49, 1.758, 15.323], [6.244, 4.941, 7.058], [4.938, 7.596, 7.1], [1.471, 7.997, 8.745], [6.199, 8.6, 7.372], [1.042, 6.544, 6.221], [1.518, 5.007, 5.937], [0.704, 3.779, 6.657], [9.8, 9.314, 19.409], [6.798, 3.605, 15.152], [6.344, 6.477, 21.745], [9.844, 3.954, 21.556], [6.572, 3.86, 19.378], [8.094, 5.362, 22.038], [8.089, 9.241, 23.491], [7.84, 6.586, 15.672], [6.344, 3.952, 21.554], [8.092, 5.157, 19.935], [2.843, 6.476, 21.747], [8.047, 10.222, 19.956], [4.593, 5.362, 22.037], [1.092, 0.114, 22.023], [8.097, 6.802, 23.558], [8.249, 2.7, 18.943], [9.843, 1.233, 21.737], [2.854, 10.169, 17.771], [6.312, 7.015, 18.131], [3.195, 2.161, 18.462], [4.621, 4.805, 19.622], [4.591, 9.242, 23.495], [4.594, 6.801, 23.561], [1.069, 5.162, 19.932], [6.341, 9.205, 21.542], [4.592, 3.988, 23.507], [9.844, 6.479, 21.736], [4.591, 1.546, 23.552], [9.844, 9.208, 21.54], [6.344, 7.951, 23.128], [4.403, 6.329, 18.09], [4.51, 10.41, 19.874], [2.843, 9.202, 21.541], [8.295, 6.39, 17.64], [9.761, 3.848, 19.469], [0.855, 2.656, 19.212], [6.024, 9.778, 17.789], [1.092, 5.362, 22.036], [9.844, 7.95, 23.123], [1.094, 3.988, 23.508], [1.093, 1.545, 23.554], [2.594, 4.993, 17.855], [2.843, 7.951, 23.128], [2.842, 1.229, 21.736], [10.132, 7.357, 17.065], [4.692, 0.764, 17.959], [9.843, 2.695, 23.136], [6.343, 2.695, 23.134], [5.89, 2.362, 18.16], [1.33, 1.02, 18.078], [8.092, 3.988, 23.51], [9.895, 5.043, 17.908], [2.842, 3.952, 21.552], [4.514, 7.786, 19.656], [0.952, 7.919, 19.54], [4.592, 0.113, 22.022], [1.088, 6.801, 23.558], [6.343, 1.229, 21.74], [7.493, 2.648, 16.733], [2.646, 3.785, 19.421], [8.093, 1.546, 23.556], [2.84, 8.938, 19.424], [10.17, 10.422, 17.817], [4.624, 5.828, 16.149], [1.212, 10.432, 19.917], [1.092, 9.241, 23.494], [1.023, 6.466, 18.173], [8.093, 0.116, 22.022], [8.39, 7.921, 19.007], [4.436, 1.115, 15.858], [6.437, 8.752, 19.373], [2.843, 2.695, 23.132], [7.05, 4.625, 17.556], [2.862, 3.723, 15.888], [3.136, 9.528, 15.5], [1.851, 3.362, 12.271], [0.591, 9.772, 13.342], [2.786, 7.524, 17.791], [1.701, 0.674, 12.534], [5.377, 5.835, 13.405], [0.097, 2.739, 14.05], [0.004, 6.73, 14.839], [6.284, 5.479, 15.179], [3.095, 6.564, 13.68], [9.378, 2.329, 16.333], [8.568, 9.777, 16.246], [1.232, 4.901, 10.126]]}, "structure_after_r2SCAN": {"cell_angstrom": [10.5, 10.5, 29.0], "elements": "O O Si O Si O O O O O Si Si O O O O O O O Si O O Si O O O O O Si O O O O Si O Si O Si O O Si O O O Si O O O Si O Si Si Si Si Si O O O O O O O O O Si Si Si Si O Si O Si Hf O O O Hf Hf O O O O O O Hf Hf O O O O O O O O O O O O O O O Hf Hf O O Hf Hf O O Hf Hf O O O Hf O O Hf Hf Hf O Hf O O O O O Hf O O Hf Hf O Hf O O O O Hf Hf O O Hf Hf O Na Na O Sn O O O O Na Sn Na O Na Na", "tags": "000100110111100000111011001101010000010101100100101111111100111110000000112212212121222121111221222222112111122221221122112121122211211112121112111111111111111", "positions_angstrom": [[3.497, 2.172, 6.537], [4.709, 10.22, 8.864], [0.591, 2.062, 8.899], [7.249, 2.414, 9.66], [2.102, 1.363, 6.547], [1.678, 7.81, 5.439], [0.671, 2.079, 10.482], [1.442, 4.877, 14.45], [9.574, 1.588, 8.555], [8.676, 0.378, 10.703], [7.009, 3.972, 9.955], [8.933, 5.413, 11.598], [5.977, 4.37, 11.13], [1.025, 2.388, 5.882], [9.637, 4.157, 6.63], [4.038, 8.484, 6.091], [7.383, 0.137, 8.506], [5.687, 0.768, 6.697], [5.056, 6.924, 10.998], [5.919, 5.834, 11.868], [9.845, 6.399, 10.69], [10.448, 8.305, 9.172], [4.498, 1.034, 9.844], [8.505, 4.3, 10.517], [1.365, 6.654, 7.82], [8.922, 6.267, 8.251], [8.095, 8.263, 10.111], [2.385, 7.709, 10.069], [2.509, 8.99, 6.197], [9.67, 8.917, 12.148], [2.26, 10.498, 5.672], [3.149, 1.553, 10.571], [4.19, 7.248, 8.468], [8.236, 1.189, 9.374], [9.948, 6.637, 5.904], [6.011, 10.142, 7.838], [7.526, 5.428, 6.21], [3.754, 6.678, 9.935], [5.747, 3.474, 6.612], [7.107, 9.525, 12.26], [4.978, 2.168, 7.152], [7.565, 6.141, 12.114], [9.916, 0.211, 14.577], [4.911, 2.234, 8.795], [9.001, 5.64, 6.759], [6.85, 0.763, 15.802], [5.216, 6.1, 6.572], [1.629, 1.094, 8.096], [0.725, 3.969, 13.377], [0.963, 3.523, 8.259], [5.928, 0.094, 12.541], [9.244, 7.301, 9.476], [5.578, 0.789, 14.797], [1.891, 1.877, 11.541], [8.391, 9.386, 11.285], [3.296, 5.204, 10.069], [1.528, 8.334, 14.138], [10.007, 4.877, 12.676], [6.573, 4.87, 8.665], [2.074, 9.091, 7.75], [6.158, 1.473, 13.396], [5.392, 0.575, 11.112], [1.215, 1.61, 15.982], [5.107, 9.936, 13.855], [10.313, 1.69, 15.168], [6.244, 4.941, 7.058], [4.938, 7.596, 7.1], [1.471, 7.997, 8.745], [6.199, 8.6, 7.372], [1.042, 6.544, 6.221], [1.518, 5.007, 5.937], [0.704, 3.779, 6.657], [9.578, 9.264, 19.249], [6.58, 3.466, 15.09], [6.124, 6.409, 21.59], [9.624, 3.886, 21.401], [6.349, 3.812, 19.238], [7.873, 5.294, 21.883], [7.869, 9.173, 23.336], [7.65, 6.499, 15.569], [6.124, 3.885, 21.399], [7.884, 5.097, 19.778], [2.623, 6.408, 21.592], [7.828, 10.172, 19.792], [4.373, 5.295, 21.882], [0.872, 0.046, 21.868], [7.876, 6.734, 23.403], [8.055, 2.654, 18.788], [9.622, 1.166, 21.582], [2.653, 10.119, 17.618], [6.096, 6.914, 18.038], [2.99, 2.125, 18.28], [4.405, 4.741, 19.479], [4.371, 9.174, 23.34], [4.373, 6.733, 23.406], [0.853, 5.104, 19.776], [6.12, 9.137, 21.387], [4.371, 3.92, 23.352], [9.623, 6.411, 21.581], [4.371, 1.478, 23.397], [9.623, 9.14, 21.385], [6.124, 7.884, 22.973], [4.173, 6.274, 17.958], [4.294, 10.359, 19.729], [2.623, 9.135, 21.386], [8.086, 6.323, 17.533], [9.563, 3.796, 19.321], [0.646, 2.598, 19.042], [5.732, 9.647, 17.623], [0.872, 5.294, 21.881], [9.623, 7.882, 22.968], [0.874, 3.92, 23.353], [0.872, 1.478, 23.399], [2.393, 4.937, 17.718], [2.623, 7.883, 22.974], [2.622, 1.161, 21.581], [9.914, 7.321, 16.935], [4.487, 0.705, 17.83], [9.623, 2.627, 22.981], [6.122, 2.627, 22.979], [5.704, 2.275, 18.081], [1.117, 0.954, 17.915], [7.872, 3.92, 23.355], [9.688, 4.986, 17.761], [2.621, 3.884, 21.398], [4.28, 7.72, 19.519], [0.735, 7.861, 19.388], [4.371, 0.045, 21.867], [0.868, 6.733, 23.403], [6.122, 1.161, 21.585], [7.347, 2.539, 16.664], [2.427, 3.723, 19.267], [7.872, 1.478, 23.401], [2.616, 8.88, 19.268], [9.959, 10.363, 17.648], [4.424, 5.772, 16.013], [0.995, 10.378, 19.754], [0.871, 9.173, 23.339], [0.813, 6.417, 18.017], [7.872, 0.048, 21.868], [8.167, 7.871, 18.87], [4.3, 1.124, 15.724], [6.209, 8.681, 19.224], [2.623, 2.627, 22.977], [6.84, 4.55, 17.41], [2.785, 3.489, 15.837], [3.059, 9.508, 15.381], [1.833, 3.323, 12.309], [0.545, 9.716, 13.278], [2.57, 7.48, 17.634], [1.686, 0.62, 12.516], [5.296, 5.775, 13.357], [-0.082, 2.673, 13.896], [-0.171, 6.652, 14.717], [6.122, 5.347, 15.135], [3.057, 6.428, 13.972], [9.227, 2.279, 16.194], [8.457, 9.616, 16.038], [1.21, 4.918, 10.119]]}, "run_times": ["melt and quench of 2 cells with the learned potential PET-MAD, 64 runs (159 atoms): 3,221 to 5,228 s each on 4 vCPUs (AMD EPYC, Intel Xeon).", "r²SCAN relaxation, 124 runs (159 atoms): 97 to 925 s each on 16 vCPUs (AMD EPYC, Intel Xeon).", "HSE06 single point, 4 runs (159 atoms): 355 to 766 s each on 16 vCPUs (AMD EPYC, Intel Xeon)."]}